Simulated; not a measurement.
{"formula": "ScHfPt2", "space_group": "Cmcm", "property": "plasma frequency and Fermi velocity", "method": {"name": "r²SCAN", "program": "The DFT code and BoltzTraP2 26.3.1", "known_error": "In our tests on 28 metals, its plasma frequencies missed the measured ones by 13% in the median and were mostly too high, most of all in the magnets Fe and FeSn, at 1.7 and 2.6 times the measured."}, "notes": ["BoltzTraP2 interpolated the bands from 265 irreducible k-points. The sums over the Fermi surface are at 300 K, without spin–orbit coupling. The plasma frequency is Drude's, unscreened. All electrons are taken to have one mean free path λ, which isn't calculated. Correlations that make electrons heavier are left out."], "values": {"plasma_frequency_eV": 4.04, "rms_fermi_velocity_1e5_m_per_s": 4.63, "resistivity_times_mean_free_path_1e-16_ohm_m2": 15.6, "lowest_plasma_frequency_eV": 2.11, "highest_plasma_frequency_eV": 5.99, "resistivity_times_mean_free_path_along_best_axis_1e-16_ohm_m2": 7.42, "resistivity_times_mean_free_path_along_worst_axis_1e-16_ohm_m2": 43.9}, "structure": {"cell": {"a": 3.508, "b": 19.263, "c": 4.297}, "sites": [["Sc", "4c", 0, 0.0585, 0.25], ["Hf", "4c", 0, 0.8074, 0.25], ["Pt", "4c", 0, 0.4397, 0.25], ["Pt", "4c", 0, 0.6683, 0.25]], "relaxed_in": "r²SCAN", "starting_structure": "a calculated one from the Alexandria database"}, "ground_state": {"method": "r²SCAN", "program": "dft", "energy_above_hull_meV_per_atom": 33, "magnetic_order": "none"}, "notes_on_the_results": {"notes": ["The plasma frequency is 5.99 eV along a, 2.94 along c and 2.11 along b, with a root mean square of 4.04. On their own k-mesh, these sums have 0.53 states per eV and atom at the Fermi level.", "The resistivity times λ is 7.42 × 10⁻¹⁶ Ω m² along a, 28.9 along c and 43.9 along b, with a harmonic mean of 15.6."]}, "run_times": {"this_property": ["r²SCAN single point with band energies (8 atoms, 384 k-points, bands at 108 k-points): 29 s on 4 vCPUs (AMD EPYC).", "r²SCAN single point with band energies, 2 runs (8 atoms, 384 k-points): 9 s (bands at 265 k-points) and 19 s (bands at 320 k-points) on 16 vCPUs (AMD EPYC).", "BoltzTraP2, band interpolation and Boltzmann transport, 2 runs (8 atoms, 7 bands): 5 s (108 irreducible k-points) and 5 s (265 irreducible k-points) on 4 vCPUs (AMD EPYC).", "Together these used 10 vCPU-minutes."]}}